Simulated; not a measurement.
{"formula": "BiSiTe3", "space_group": "R-3", "property": "point defect", "of": {"defect": "I on Te's site"}, "method": {"name": "HSE06 supercell at one k-point, with the atoms held where r²SCAN+rVV10 left them after a search in PBEsol, and corrected for its size", "program": "VASP 6.6.1, with our DFT code for the band gap and the permittivities, and pydefect 0.10.1 for the correction"}, "notes": ["Charges from +1 to −1 were calculated, in a supercell of 50 atoms whose images lie 11.1 Å apart. There, at one mean-value k-point, away from Γ, VASP relaxed eleven defect structures with PBEsol, and then, with r²SCAN+rVV10, the best at each charge that the defect held. A relaxation stops, often at its first step in the second functional, once it is predicted to gain under 4 meV more in the first or 8 meV in the second, and that gain is counted. One that runs out of steps may have up to 50 meV left. The size correction (after Kumagai and Oba) uses a static permittivity of 10 to 33 by axis.", "Only the nearest neighbours are listed, so longer bonds may be left out.", "The remaining notes are on the crystal's structure and ground state.", "The ground state's two gaps alone don't show whether spin–orbit coupling has inverted the bands.", "Without spin–orbit coupling, the gap in r²SCAN+rVV10 of a compound of Pb, Bi or Po can be far wider than the real one, as it is in PbTe and Bi₂Te₃.", "With spin–orbit coupling a gap in r²SCAN+rVV10 is usually too narrow, unless the bands are inverted, so it needn't be nearer the real one than the gap without."], "caution": "Some of these results are doubtful; see the notes after them.", "structure": {"cell": {"a": 7.302, "c": 21.84}, "sites": [["Bi", "6c", 0, 0, 0.1671], ["Si", "6c", 0, 0, 0.4471], ["Te", "18f", 0.002, 0.3272, 0.591]], "relaxed_in": "r²SCAN+rVV10", "starting_structure": "a calculated one from the Open Quantum Materials Database"}, "values": {"host_band_gap_eV": 1.24, "stable_charges": [1, -1], "further_charges_may_be_stable": true, "transition_levels": [{"charges": "+1/-1", "above_valence_band_eV": 1.17, "below_conduction_band_eV": 0.07}]}, "ground_state": {"method": "r²SCAN+rVV10", "program": "our DFT code", "energy_above_hull_meV_per_atom": 0, "magnetic_order": "none"}, "notes_on_the_results": {"notes": ["VASP then ran HSE06 on four of the defect's structures and on the perfect cell, with the atoms held. Those are the states that were stable in r²SCAN or might become so, and the hybrid hasn't tested any other charge. The valence-band top is the perfect cell's highest level, moved by r²SCAN's step from its k-point to the true top, and the gap of 1.2 eV is HSE06's by our DFT code. These values leave out spin–orbit coupling, which narrows the ground state's gap by 0.73 eV.", "As the Fermi level rises through the gap, the defect's charge goes from +1 to −1. (+1/−1) lies 1.17 eV above the valence-band top and 0.07 eV below the conduction-band bottom. It takes more than one electron at once, but there the charge 0 lies 0.07 eV higher by a hydrogen-like estimate, so near that a negative U isn't shown.", "Counting from the valence-band top, the study from r²SCAN+rVV10's energies, in the same gap, has (+1/0) at 1.10 eV; (0/−1) at 1.16 eV. That study's energy at a charge of 0 isn't plain r²SCAN's, whose self-interaction tends to spread a carrier. The trapped electron's energy is taken from its orbital, as calculated in the same structure without that carrier.", "At a charge of +1, it has 1 Si at 2.57 Å, where Te had 1 Si at 2.52 Å. At a charge of −1, it has 2 Bi at 3.08 to 3.20 Å and 1 Si at 3.08 Å, where Te had 1 Si at 2.52 Å and 2 Bi at 3.16 Å, and lies 0.7 Å off the site, and 2 Si atoms have moved 0.8 Å off their sites.", "A charge of 0 came out stable in r²SCAN, and here its energy is only an estimate, so the level that skips it may be false.", "The level (+1/−1) lies so near the conduction-band bottom that the charge −1 may not be stable."], "on_the_method": {"known_error": "Twenty donors' levels were 0.13 eV from measured ones on average, but the eight deeper than 0.1 eV were 0.3 off and the worst 1.2."}}, "run_times": {"this_property": ["Our DFT code, r²SCAN single point, 2 runs (10 atoms): 7 s (32 k-points) and 12 s (5×5×5 k-mesh) on 4 vCPUs (AMD EPYC).", "Our DFT code, r²SCAN single point with band energies, 3 runs (10 atoms): from 7 s (32 k-points, bands at 4 k-points) to 21 s (32 k-points, bands at 51 k-points) on 4 vCPUs (AMD EPYC), summing to 38 s.", "Our DFT code, HSE06 single point with band energies (10 atoms, 4×4×4 k-mesh, bands at 2 k-points): 1.7 min on 16 vCPUs (AMD EPYC).", "Our DFT code, r²SCAN DFPT Γ-point phonons, permittivity and Born charges with their ground state (10 atoms, 81 k-points, further k-points of its own for the field's response): 97 s on 16 vCPUs (AMD EPYC).", "pydefect, finite-size charge corrections, 26 runs: 2 to 5 s each on 4 vCPUs (AMD EPYC), summing to 71 s.", "Its runs, timed or not, include those on the perfect crystal, and the semilocal search for the defect's structures."]}}